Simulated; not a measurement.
{"title": "Cl(g) + H* → HCl(g), at a surface C atom at a step's edge on H-covered 4H-SiC(0001) with bilayer steps", "sort": "abstraction by a radical", "process": "epitaxy on 4H-SiC from the vapour, or its doping, pretreatment or contamination", "equation": "Cl(g) + H* → HCl(g)", "surface": "H-covered 4H-SiC(0001) with bilayer steps: the face that ends in Si, with a strip of the top bilayer, four zigzag chains wide, that runs along ⟨11-20⟩ and repeats every eight. The slab is two atomic layers thinner between the strips. The site is at the edge that ends in atoms with one dangling bond each. At the other edge, a top atom of Si is bonded to the lower terrace, and one of C bears two H. The terraces are far narrower than an off-axis wafer's, and only one of the polytype's two sorts of bilayer is on top. Each dangling bond bears H. The site is a surface C atom at a step's edge. In the equation, * marks a group on the surface.", "molecules": ["atomic chlorine"], "series": [{"series": "abstraction by a radical, as the face changes (reaction: Cl(g) + H* → HCl(g); crystal: 4H-SiC; cover of the other sites: H)", "what_changes": "the face", "here": "(0001) with bilayer steps, at a surface C atom at a step's edge"}, {"series": "abstraction by a radical, as the reaction changes (crystal: 4H-SiC; face: (0001) with bilayer steps; cover of the other sites: H; at a surface C atom at a step's edge)", "what_changes": "the reaction", "here": "Cl(g) + H* → HCl(g)"}], "method": {"slab": "The slab has 6 atomic layers, and was built at the bulk's r²SCAN+rVV10 lattice constants. Its lowest two layers are held, as is the underside's ending of H. The top's reconstruction and cover were chosen, and weren't tested against others. For this record DFT relaxed all but the 96 held atoms of the slab's 224 (Si₈₀C₈₀H₆₄), in a periodic cell of 12.30 by 21.30 Å at 90° (2.62 nm²) that is 20 Å high.", "dft": "Plane-wave PAW DFT in our DFT code, with a cutoff of 510 eV (around which the plane waves fade out), the single k-point (0.25, 0.25), Gaussian smearing of 0.02 eV and a dipole correction. Each gas is one molecule in a box, at the same cutoff. Structures were converged on r²SCAN+rVV10's own forces, to 0.03 eV/Å unless a doubt says otherwise, by our optimiser, in which a learned potential only chooses the next point. Each energy is then a single point with a search for lower electronic states, magnetic ones included. The values in HSE06-D3(BJ), rev-vdW-DF2 and RPBE are such single points on r²SCAN+rVV10's structures, and not those methods' own minima or saddles. RPBE has no dispersion term, so can put a state that dispersion binds, as it does a large adsorbed molecule, far too high.", "search": "Paths were searched with the potential PET-MAD (PET-MAD-S 1.6, learned from r²SCAN without spin), with D3(BJ) added. From 1 choice of reacting atoms it relaxed 80 poses with the bonds half made, tried to climb from 1 of them to saddles, and drove the bonds from 10 other starts, and found 10 paths, repeats included. One of the lowest paths was then tried in DFT. Each saddle has a negative curvature in DFT, and was followed down on both sides. A lower path, or another reaction altogether, may exist. Any barrier between the gas and the path's start wasn't searched for in DFT.", "clusters": "A value “on a cluster” is the slab's in HSE06-D3(BJ), plus the named method's less HSE06-D3(BJ)'s on C5H20ClSi7, which is cut from each structure around the reacting atoms, with H on its 14 cut bonds. A gas is its own cluster. Those runs are our DFT code's, all-electron and scalar-relativistic, with the functionals in x2c-TZVPPall with added diffuse functions, and with no counterpoise correction. Whatever the cluster leaves out, such as most of a molecule's binding by dispersion, stays the hybrid's. As a test of the cut, the change from r²SCAN+rVV10 to HSE06-D3(BJ) in the barrier differs by 0.03 eV between cluster and slab, or 4% of that value.", "zero_point_terms": "They are harmonic, from the vibrations of 8 atoms at and around the reacting bonds, with all the others held. Each is for r²SCAN+rVV10's own states, and needn't suit a method whose value is between others. ", "warnings": "The optimiser's points go through the program's interface for dynamics, which can warn of a trajectory's energy whenever the search jumps to an unrelated structure. A real change of electronic state at a given structure shows against its single point, and is then listed as a doubt."}, "known_errors": ["This sort of step missed our check against measurements. Against 3 measured activation energies for an H atom to take hydrogen from silicon or diamond, with zero-point terms added and the lowest of our mechanisms for each, r²SCAN+rVV10 was off by 0.15 eV on average (131% of their mean size), and too low in each. Most of that error is diamond's, as silicon has almost no barrier.", "In 94 random steps of this kind, a second search with two to four times the tries found a path more than 0.1 eV lower, or one with no barrier, in 6, where barriers averaged 1.0 eV. Six slower ones hadn't ended, and neither search can find a mechanism that wasn't among its routes.", "On our structures, mostly of non-metals, VASP's single points repeated 133 of r²SCAN+rVV10's barriers to 0.008 eV on average (1% of their mean size), and 159 reaction energies to 0.012 eV (1%). A finer k-mesh moved such values by under 0.01 eV on average (under 1%), and by 0.17 eV at most.", "Energies are electronic ones, extrapolated to no smearing, with no zero-point, thermal or entropy terms and no spin–orbit coupling. They hold for this slab and coverage, and the slab's size wasn't varied for this case."], "doubts": ["Some of these results are doubtful; see the notes after them."], "reacting_bonds": {"site_and_mechanism": "the radical bonds to the H atom", "bonds_to_form": ["Cl225–H223"], "bonds_to_break": ["C30–H223"]}, "outcome": "Two saddles were found on the path. The path's largest rise is from the path's start to the products apart.", "values": [{"quantity": "barrier, with further reactions", "definition": "The energy of saddle 2 less that of the path's start. It's the path's largest rise from a minimum to a later saddle. In RPBE, another of the path's saddles or minima gives a larger value, which is the one given. It isn't that of the equation as written, since other bonds have changed too (in the path's start, Si15–C27 parted).", "eV": {"r²SCAN+rVV10": 0.71, "HSE06-D3(BJ)": 0.68, "rev-vdW-DF2": 0.54, "RPBE": 0.76, "ωB97M-V on a cluster": 0.86}, "agreement": "The slab's 3 methods with dispersion span 0.17 eV, or 24% of r²SCAN+rVV10's value.", "zero_point_term_to_add_eV": {"r²SCAN+rVV10": -0.21}}, {"quantity": "saddle's energy from the gas", "definition": "The energy of saddle 2 less that of the reactants apart. It's negative where the saddle lies below the gas's level.", "eV": {"r²SCAN+rVV10": -0.39, "HSE06-D3(BJ)": -0.26, "rev-vdW-DF2": -0.46, "RPBE": -0.07, "ωB97M-V on a cluster": -0.01}, "agreement": "The slab's 3 methods with dispersion agree on the sign, and span 0.20 eV, or 51% of r²SCAN+rVV10's value. RPBE, without dispersion, has the same sign as r²SCAN+rVV10.", "zero_point_term_to_add_eV": {"r²SCAN+rVV10": -0.18}}, {"quantity": "reverse barrier, out of an earlier well, with further reactions", "definition": "The energy of saddle 1 less that of intermediate 1. It's the largest such rise on the way back from the path's end. Intermediate 1 comes before the step's own change is complete, and from the path's end back to it the largest rise is only 0.05 eV in r²SCAN+rVV10. It isn't that of the equation as written, since other bonds have changed too (in intermediate 1, H207–Cl225 formed).", "eV": {"r²SCAN+rVV10": 0.4, "HSE06-D3(BJ)": 0.49, "rev-vdW-DF2": 0.38, "RPBE": 0.61, "ωB97M-V on a cluster": 0.46}, "agreement": "The slab's 3 methods with dispersion span 0.11 eV, or 27% of r²SCAN+rVV10's value.", "zero_point_term_to_add_eV": {"r²SCAN+rVV10": -0.02}}, {"quantity": "largest rise, with further reactions", "definition": "Each method's own largest rise from one state to a later one, between the reactants and the products, among the states that it calculated. In r²SCAN+rVV10 it's from the path's start to the products apart. It isn't that of the equation as written, since other bonds have changed too (in the path's start, Si15–C27 parted).", "eV": {"r²SCAN+rVV10": 0.91, "HSE06-D3(BJ)": 0.87, "rev-vdW-DF2": 0.84, "RPBE": 0.76, "ωB97M-V on a cluster": 0.88}, "agreement": "The slab's 3 methods with dispersion span 0.07 eV, or 8% of r²SCAN+rVV10's value.", "zero_point_term_to_add_eV": {"r²SCAN+rVV10": -0.15}}, {"quantity": "adsorption energy", "definition": "The energy of intermediate 2 less that of the reactants apart. It's negative where the gas binds, before it reacts. Only places near the reacting sites were searched.", "eV": {"r²SCAN+rVV10": -0.5, "HSE06-D3(BJ)": -0.26, "rev-vdW-DF2": -0.71, "RPBE": -0.37, "ωB97M-V on a cluster": -0.16}, "agreement": "The slab's 3 methods with dispersion agree on the sign, and span 0.45 eV, or 90% of r²SCAN+rVV10's value. RPBE, without dispersion, has the same sign as r²SCAN+rVV10.", "zero_point_term_to_add_eV": {"r²SCAN+rVV10": -0.03}}, {"quantity": "reaction energy", "definition": "The energy of the products apart less that of the reactants apart. It's negative where the step releases energy. The surface after was relaxed from this path's end, and may not be in its lowest form.", "eV": {"r²SCAN+rVV10": -0.19, "HSE06-D3(BJ)": -0.07, "rev-vdW-DF2": -0.17, "RPBE": -0.24, "ωB97M-V on a cluster": 0.02}, "agreement": "The slab's 3 methods with dispersion agree on the sign, and span 0.12 eV, or 63% of r²SCAN+rVV10's value. RPBE, without dispersion, has the same sign as r²SCAN+rVV10.", "zero_point_term_to_add_eV": {"r²SCAN+rVV10": -0.12}}, {"quantity": "reaction energy before anything leaves", "definition": "The energy of the path's end less that of the reactants apart.", "eV": {"r²SCAN+rVV10": -0.44, "HSE06-D3(BJ)": -0.35, "rev-vdW-DF2": -0.45, "RPBE": -0.16, "ωB97M-V on a cluster": -0.21}, "agreement": "The slab's 3 methods with dispersion agree on the sign, and span 0.10 eV, or 23% of r²SCAN+rVV10's value. RPBE, without dispersion, has the same sign as r²SCAN+rVV10.", "zero_point_term_to_add_eV": {"r²SCAN+rVV10": -0.09}}, {"quantity": "desorption energy of what leaves", "definition": "The energy of the products apart less that of the path's end. It includes the surface's relaxation afterwards, and no barrier to it was searched for.", "eV": {"r²SCAN+rVV10": 0.25, "HSE06-D3(BJ)": 0.29, "rev-vdW-DF2": 0.27, "RPBE": -0.08, "ωB97M-V on a cluster": 0.22}, "agreement": "The slab's 3 methods with dispersion agree on the sign, and span 0.04 eV, or 16% of r²SCAN+rVV10's value. RPBE, without dispersion, has the opposite sign to r²SCAN+rVV10.", "zero_point_term_to_add_eV": {"r²SCAN+rVV10": -0.03}}], "notes": ["Where two minima follow each other on the path, the saddle between them wasn't located. They can differ in conformation or in bonding.", "No rate is given, since the barrier or the vibrations that were calculated don't support one."], "states": {"about": "All of these are r²SCAN+rVV10's, unless a key names another method. An atom's number is its place in the cell, and a bonded neighbour is any atom within about 1.3 times the sum of the covalent radii, which at a saddle can be a mere contact. Energies count from the surface before the step, with any arriving gas far away. An imaginary wavenumber is from DFT's curvature along a direction that the optimiser's model gave, so its size is a lower limit. Stiff vibrations are the harmonic ones above 1300 cm⁻¹, of the atoms around the reacting bonds alone. Bader's charges are left out where their basins were doubtful, and on a slab with covalent bonds between like atoms, where their signs can mislead. Löwdin's are on another scale, and are too positive by the electrons that their orbitals miss, as their mean shows. Atoms' moments are Hirshfeld's. A slab's gap and edges are those of the whole thin slab at its k-points, surface states and underside included, so they aren't the material's own. Those points omit Γ, so they can overstate even the slab's gap, and serve only to compare states. Where a molecule has no bound empty level, its LUMO is a state of its box. The dipole is the whole cell's, and is positive where its positive end is on top.", "in_order": [{"state": "the surface before the step", "is": "a minimum", "lengths_Å": {"C30–H223": 1.1}, "stiff_vibrations_per_cm": [2171, 2179, 3015], "bonded_neighbours_Å": {"C30": "H223 1.10, Si14 1.87, Si15 1.87, Si46 1.88", "H223": "C30 1.10"}, "loewdin_charges_e": {"C30": -0.95, "H223": 0.21, "mean of all atoms": 0.04}, "gap_eV": {"r²SCAN+rVV10": 3.36, "HSE06-D3(BJ)": 3.98}, "band_edges_from_the_vacuum_eV": {"r²SCAN+rVV10": {"highest_filled": -5.94, "lowest_empty": -2.58}, "HSE06-D3(BJ)": {"highest_filled": -6.33, "lowest_empty": -2.34}}, "dipole_e_Å": -2.38}, {"state": "the arriving gas", "is": "an atom of Cl", "bonded_neighbours_Å": {"Cl225": "none"}, "loewdin_charges_e": {"Cl225": 0.01, "mean of all atoms": 0.01}, "moments_muB": {"molecule": 1.0, "Cl225": 1.0}}, {"state": "the path's start", "is": "a minimum", "energy_eV": -1.1, "lengths_Å": {"Cl225–H223": 2.85, "C30–H223": 1.1}, "stiff_vibrations_per_cm": [2180, 2210, 2982], "bonded_neighbours_Å": {"C30": "H223 1.10, Si15 1.87, Si46 1.88, Si14 1.88", "H223": "C30 1.10", "Cl225": "Si15 2.08"}, "loewdin_charges_e": {"C30": -0.96, "H223": 0.22, "Cl225": -0.29, "mean of all atoms": 0.04}, "moments_muB": {"cell": 1.0, "C27": 0.56}, "gap_eV": {"r²SCAN+rVV10": 1.58, "HSE06-D3(BJ)": 2.24}, "dipole_e_Å": -2.58, "other_bonds_since_the_reactants": "Si15–Cl225 formed, and Si15–C27 parted"}, {"state": "saddle 1", "is": "a saddle", "energy_eV": -0.56, "lengths_Å": {"Cl225–H223": 2.79, "C30–H223": 1.1}, "angles_deg": {"C30–H223–Cl225": 96}, "imaginary_wavenumber_per_cm": 182, "stiff_vibrations_per_cm": [1611, 2188, 3022], "bonded_neighbours_Å": {"C30": "H223 1.10, Si15 1.86, Si14 1.87, Si46 1.88", "H223": "C30 1.10", "Cl225": "Si15 2.28"}, "loewdin_charges_e": {"C30": -0.95, "H223": 0.22, "Cl225": -0.29, "mean of all atoms": 0.04}, "moments_muB": {"cell": 1.0, "Cl225": 0.3, "H207": 0.23, "C27": 0.22}, "gap_eV": {"r²SCAN+rVV10": 0.9, "HSE06-D3(BJ)": 1.52}, "dipole_e_Å": -2.64, "other_bonds_since_the_reactants": "Si15–Cl225 formed"}, {"state": "intermediate 1", "is": "a minimum", "energy_eV": -0.96, "lengths_Å": {"Cl225–H223": 3.57, "C30–H223": 1.1}, "stiff_vibrations_per_cm": [1975, 2188, 3022], "bonded_neighbours_Å": {"C30": "H223 1.10, Si15 1.87, Si14 1.88, Si46 1.89", "H223": "C30 1.10", "Cl225": "H207 1.35"}, "loewdin_charges_e": {"C30": -0.94, "H223": 0.22, "Cl225": -0.25, "mean of all atoms": 0.04}, "moments_muB": {"cell": 1.0, "Si15": 0.44, "Cl225": 0.16}, "gap_eV": {"r²SCAN+rVV10": 1.68, "HSE06-D3(BJ)": 2.1}, "dipole_e_Å": -2.75, "other_bonds_since_the_reactants": "H207–Cl225 formed, and Si15–H207 parted"}, {"state": "intermediate 2", "is": "a minimum", "energy_eV": -0.5, "lengths_Å": {"Cl225–H223": 2.14, "C30–H223": 1.12}, "stiff_vibrations_per_cm": [2198, 2205, 2652], "bonded_neighbours_Å": {"C30": "H223 1.12, Si46 1.87, Si15 1.87, Si14 1.87", "H223": "C30 1.12", "Cl225": "none"}, "loewdin_charges_e": {"C30": -0.93, "H223": 0.21, "Cl225": -0.36, "mean of all atoms": 0.04}, "moments_muB": {"cell": 0.97, "Cl225": 0.52}, "gap_eV": {"r²SCAN+rVV10": 0.05, "HSE06-D3(BJ)": 0.1}, "dipole_e_Å": -2.96}, {"state": "saddle 2", "is": "a saddle", "energy_eV": -0.39, "lengths_Å": {"Cl225–H223": 1.48, "C30–H223": 1.41}, "angles_deg": {"C30–H223–Cl225": 169}, "imaginary_wavenumber_per_cm": 658, "stiff_vibrations_per_cm": [2203, 2209], "bonded_neighbours_Å": {"C30": "Si14 1.87, Si15 1.87, Si46 1.87", "H223": "Cl225 1.48", "Cl225": "H223 1.48"}, "loewdin_charges_e": {"C30": -0.81, "H223": 0.2, "Cl225": -0.26, "mean of all atoms": 0.04}, "moments_muB": {"cell": 1.0, "C30": 0.38, "Cl225": 0.3}, "gap_eV": {"r²SCAN+rVV10": 0.59, "HSE06-D3(BJ)": 1.24}, "dipole_e_Å": -2.62}, {"state": "the path's end", "is": "a minimum", "energy_eV": -0.44, "lengths_Å": {"Cl225–H223": 1.31, "C30–H223": 1.98}, "stiff_vibrations_per_cm": [2191, 2197, 2441], "bonded_neighbours_Å": {"C30": "Si15 1.86, Si14 1.86, Si46 1.86", "H223": "Cl225 1.31", "Cl225": "H223 1.31"}, "loewdin_charges_e": {"C30": -0.79, "H223": 0.22, "Cl225": -0.21, "mean of all atoms": 0.04}, "moments_muB": {"cell": 1.0, "C30": 0.54}, "gap_eV": {"r²SCAN+rVV10": 1.2, "HSE06-D3(BJ)": 1.86}, "dipole_e_Å": -2.57}, {"state": "the surface after the step", "is": "a minimum", "stiff_vibrations_per_cm": [2177, 2185], "bonded_neighbours_Å": {"C30": "Si14 1.85, Si15 1.85, Si46 1.85"}, "loewdin_charges_e": {"C30": -0.78, "mean of all atoms": 0.04}, "moments_muB": {"cell": 1.0, "C30": 0.61}, "gap_eV": {"r²SCAN+rVV10": 1.68, "HSE06-D3(BJ)": 2.37}, "band_edges_from_the_vacuum_eV": {"r²SCAN+rVV10": {"highest_filled": -5.94, "lowest_empty": -4.26}, "HSE06-D3(BJ)": {"highest_filled": -6.32, "lowest_empty": -3.95}}, "dipole_e_Å": -2.4}, {"state": "the leaving gas", "is": "a molecule of HCl", "lengths_Å": {"Cl225–H223": 1.28}, "stiff_vibrations_per_cm": [2971], "bonded_neighbours_Å": {"H223": "Cl225 1.28", "Cl225": "H223 1.28"}, "loewdin_charges_e": {"H223": 0.28, "Cl225": -0.19, "mean of all atoms": 0.05}, "homo_lumo_gap_eV": {"r²SCAN+rVV10": 7.77, "HSE06-D3(BJ)": 8.29}}]}, "structures": {"about": "Positions in Å of the reacting groups and the atoms that hold them, with the vacuum along +z. The slab is periodic in its plane, so two bonded atoms may be printed a cell apart. The minima and saddles are r²SCAN+rVV10's.", "the path's start": "Si14 3.09 8.78 12.76; Si15 6.15 9.58 13.10; C30 4.57 9.76 12.13; Si46 4.62 9.75 10.24; H223 4.27 10.79 12.37; Cl225 6.15 11.14 14.49", "saddle 1": "Si14 3.07 8.76 12.75; Si15 6.15 8.92 12.83; C30 4.59 9.64 12.11; Si46 4.61 9.74 10.24; H223 4.54 10.66 12.51; Cl225 6.15 10.17 14.74", "saddle 2": "Si14 3.05 8.75 12.77; Si15 6.17 8.75 12.77; C30 4.61 9.53 12.10; Si46 4.61 9.76 10.24; H223 4.62 10.68 12.91; Cl225 4.61 11.71 13.97", "the path's end": "Si14 3.06 8.77 12.77; Si15 6.17 8.77 12.77; C30 4.61 9.50 12.07; Si46 4.61 9.76 10.23; H223 4.61 11.05 13.31; Cl225 4.60 11.91 14.30"}, "notes_on_the_results": {"doubts": ["Intermediate 2 lies 0.46 eV above intermediate 1. No path up to it was converged, so a higher saddle may lie there.", "By the path's start, Si15–C27 parted too. The equation doesn't show that, and the energies include it.", "By intermediate 1, H207–Cl225 formed, and Si15–H207 parted too. The equation doesn't show that, and the energies include it.", "One of the potential's lowest adsorbed complexes reacted as DFT relaxed it, by this step or another, so there may be a way with no barrier, or a deeper well before the saddle.", "The barrier counts from the path's start, in which a bond has already changed, and which lies 0.59 eV below the whole adsorbed gas."]}, "run_times": ["relaxations with the learned potential PET-MAD and D3(BJ) (224 atoms): 48 s on 8 vCPUs (AMD EPYC).", "search for the step's paths with the learned potential PET-MAD and D3(BJ) (225 atoms): 1,579 s on 16 vCPUs (Intel Xeon).", "r²SCAN+rVV10 relaxation in our DFT code, with the learned potential PET-MAD choosing the steps, 4 runs (223 to 225 atoms): 69 to 1,608 s each on 16 vCPUs (AMD EPYC, Intel Xeon).", "r²SCAN+rVV10 single point in our DFT code, with a search for lower electronic states, 10 runs (223 to 225 atoms): 207 to 744 s each on 16 vCPUs (AMD EPYC, Intel Xeon).", "r²SCAN+rVV10 relaxation of a molecule in our DFT code, with the learned potential PET-MAD choosing the steps, 2 runs (1 to 2 atoms): 58 to 79 s each on 8 vCPUs (AMD EPYC, Intel Xeon).", "r²SCAN+rVV10 single point of a molecule in our DFT code, with a search for lower electronic states, 2 runs (1 to 2 atoms): 42 to 112 s each on 8 vCPUs (AMD EPYC, Intel Xeon).", "r²SCAN+rVV10 search for saddles and their ends in our DFT code, with the learned potential PET-MAD choosing the steps (225 atoms): 25,798 s on 16 vCPUs (Intel Xeon).", "rev-vdW-DF2 single point of a molecule in our DFT code, with a search for lower electronic states, 2 runs (1 to 2 atoms): 36 to 89 s each on 8 vCPUs (AMD EPYC, Intel Xeon).", "RPBE single point of a molecule in our DFT code, with a search for lower electronic states, 2 runs (1 to 2 atoms): 21 to 29 s each on 8 vCPUs (AMD EPYC, Intel Xeon).", "HSE06-D3(BJ) single point of a molecule in our DFT code, with a search for lower electronic states, 2 runs (1 to 2 atoms): 28 to 35 s each on 8 vCPUs (AMD EPYC, Intel Xeon).", "rev-vdW-DF2 single point in our DFT code, with a search for lower electronic states, 3 runs (224 to 225 atoms): 73 to 291 s each on 16 vCPUs (AMD EPYC).", "RPBE single point in our DFT code, with a search for lower electronic states, 3 runs (224 to 225 atoms): 55 to 344 s each on 16 vCPUs (AMD EPYC, Intel Xeon).", "HSE06-D3(BJ) single point in our DFT code, with a search for lower electronic states (224 atoms): 23 s on one H200.", "rev-vdW-DF2 single points on 5 structures in our DFT code, with a search for lower electronic states (225 atoms): 825 s on 16 vCPUs (AMD EPYC).", "RPBE single points on 5 structures in our DFT code, with a search for lower electronic states (225 atoms): 1,996 s on 16 vCPUs (Intel Xeon).", "HSE06-D3(BJ) single points on 5 structures in our DFT code, with a search for lower electronic states (225 atoms): 3,739 s on 16 vCPUs (AMD EPYC).", "r²SCAN+rVV10 force constants by finite differences in our DFT code, 8 runs (223 to 225 atoms): 857 to 2,665 s each on 16 vCPUs (AMD EPYC, Intel Xeon).", "r²SCAN+rVV10 force constants by finite differences in our DFT code, 2 runs (1 to 2 atoms): 75 to 76 s each on 8 vCPUs (AMD EPYC, Intel Xeon).", "HSE06-D3(BJ) single point in our DFT code, with a search for lower electronic states, 2 runs (225 atoms): 1,780 to 2,291 s each on 16 vCPUs (AMD EPYC, Intel Xeon).", "single points of a molecule or a capped cluster in HSE06-D3(BJ), ωB97M-V, r²SCAN+rVV10, in a triple-zeta basis, in our DFT code, 10 runs (1 to 33 atoms): 4 to 760 s each on 8 vCPUs (AMD EPYC, Intel Xeon)."]}